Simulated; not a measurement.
{"formula": "Li3Zn2", "space_group": "R-3m", "property": "electric field gradients and quadrupole couplings", "method": {"name": "r²SCAN", "program": "dft", "known_error": "In our tests on 74 crystals, 83 quadrupole couplings of various elements lay typically 10% from the measured ones, and within 25% four times in five, though small ones can be far off."}, "notes": ["The gradients are for atoms at rest. Vzz is the tensor's principal value of largest size. A coupling is the size of eQVzz/h, for the isotope's tabulated quadrupole moment Q (Stone, IAEA, INDC(NDS)-0833, 2021). A site's number counts its element's sites in the structure's order."], "caution": "Some of these results are doubtful; see the notes after them.", "structure": {"cell": {"a": 4.335, "c": 13.756}, "sites": [["Li", "3a", 0, 0, 0], ["Li", "6c", 0, 0, 0.4037], ["Zn", "6c", 0, 0, 0.1913]], "relaxed_in": "r²SCAN", "starting_structure": "a calculated one, made by putting other elements into a structure from the Materials Project or the Crystallography Open Database and relaxing it with the learned potential PET-OMat"}, "values": {"sites": {"Li1": {"Vzz_1e21_V_per_m2": -0.12, "asymmetry": 0.0, "isotope": "7Li", "quadrupole_coupling_size_MHz": 0.112, "highest_NQR_line_MHz": 0.056}, "Li2": {"Vzz_1e21_V_per_m2": 0.02}, "Zn": {"Vzz_1e21_V_per_m2": 1.4, "asymmetry": 0.0, "Vzz_axis": "along c (towards a neighbouring Li)", "isotope": "67Zn", "quadrupole_coupling_size_MHz": 4.14, "highest_NQR_line_MHz": 1.24}}}, "ground_state": {"method": "r²SCAN", "program": "dft", "energy_above_hull_meV_per_atom": 1, "magnetic_order": "none"}, "notes_on_the_results": {"notes": ["At Li1 and Li2, a coarser mesh of k-points may change the gradient by up to a quarter, or by 0.04 × 10²¹ V/m² where it is small.", "At Li2 the asymmetry comes out as 0.00, and 7Li's coupling and highest NQR line as 0.022 and 0.011 MHz. Only Vzz is given as a value, and it shows only that the gradient is near zero, since in a metal so small a one may be mostly the k-mesh's noise."]}, "run_times": {"this_property": ["r²SCAN single point with electric field gradients (5 atoms, 5,600 k-points): 11 s on 16 vCPUs (Intel Xeon).", "r²SCAN single point with electric field gradients (5 atoms, 2,700 k-points): 13 s on 4 vCPUs (Intel Xeon).", "Together these used 3.8 vCPU-minutes."]}}